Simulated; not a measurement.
{"formula": "In2S3", "space_group": "R-3c", "property": "barrier to an ion's migration", "of": {"ion": "S", "charge": -2, "mechanism": "vacancy", "path": "the easiest"}, "method": {"name": "HSE06 in a supercell, on paths from nudged elastic bands in the learned potential PET-MAD", "program": "The DFT code, with UPET 0.3.1 and ASE 3.30 for the paths", "known_error": "In our tests on 21 barriers of charged defects in insulators, nearly all of them vacancies, HSE06 missed the measured one by 0.16 eV on average and was too low in 17, where r²SCAN missed by 0.13 eV."}, "notes": ["The barrier is the least energy, above the lowest form of one isolated vacancy, at which the hops that were found join into an endless path. The energy to make the vacancy, its binding to other defects, and zero-point motion are left out.", "The potential's own figures and the size corrections come from structures that the learned potential PET-MAD relaxed and DFT didn't. The potential was trained on r²SCAN, and has no notion of charge.", "Each energy has its own size correction, for the strain between the defect and its periodic copies, which the potential finds in a cell of 320 atoms.", "HSE06 samples the supercell's whole zone with one special k-point.", "The search follows a limited number of forms and hops, and can miss a lower path.", "Fixed settings of the search for hops, unless a run says otherwise: BFGS relaxes the defect's forms to 0.015 eV/Å or for 150 steps, whichever comes first. Each hop is first relaxed halfway along, in up to 5 of the roomiest ways past the atoms in between. Only hops that may bear on a barrier, and a few more, get a band, by one of those ways. Another way gets one only if its middle lies below that band's top, so a lower way can be missed. A band starts with 5 to 9 images between its ends, and has springs of 1 eV/Å² and the improved tangent. FIRE moves it to 0.3 eV/Å or for 25 steps, and then, with its top image climbing and looser limits for the others, to 0.04 eV/Å or for 80 steps. A band that passes a resting place is split there. A top image that hasn't settled is then moved on its own, by BFGS. A hop is given up if its ends relax to other places, if over 0.12 eV/Å is left on its top image, or if an atom jumps over 2.2 Å between images. In a larger cell BFGS relaxes each form and saddle to 0.01 eV/Å or for 110 steps, with a saddle kept from moving along its unstable mode, or along its band if none is found. It counts as lost there if its fastest atom's distance to one of its 4 nearest neighbours changes by over 0.3 Å. Any band still running 120 minutes into the search is stopped, and so is any relaxation at 180 minutes.", "Fixed settings of the denser bands in PET-MAD: up to 12 hops that still have no saddle, and may decide the easiest path or the barrier that was asked for, get such bands from two starts, and keep the lower. Those have 7 to 35 images between their ends, whatever number the run has set, and springs of 5 eV/Å². FIRE moves them whole for up to 250 steps, and only then do their top images climb, by BFGS. They are given up 220 minutes into the search, and in this potential the search's other two limits on time are 180 minutes longer than usual.", "Fixed settings of DFT's correction of a hop: it takes up to 10 quasi-Newton steps, which start from the potential's force constants and move no atom over 0.2 Å. They end once the next is predicted to change the energy by under 0.02 eV, or 0.06 after the last that is allowed, and that change is added. A saddle whose first forces reach 0.15 eV/Å (rms) is also tested by a step off it, if any step is left. HSE06 takes its own such steps after the semilocal functional's, from that one's geometry and force constants wherever it has settled the cell.", "The remaining notes are on the crystal's structure and ground state.", "The measured crystal that matches it was made under high pressure, and may be only metastable at normal pressure.", "A real form can lie above another if it is made at high pressure or temperature. DFT can also misrank two forms, as r²SCAN puts rutile above anatase, and hcp Co above bcc."], "caution": "Some of these results are doubtful; see the notes after them.", "values": {"barrier_eV": 1.03, "path_crosses_the_crystal": "in all three directions", "hops_calculated_in_DFT": [{"between": "two S sites", "length_Å": 3.76, "saddle_above_the_lowest_form_eV": 1.03}], "neighbours_of_the_moving_ion": {"at_the_limiting_saddle": "3 In at 2.47 to 2.86 Å, 1 more In at 3.32 Å and 5 S at 3.40 to 3.82 Å", "nearest_other_atom_there": "In at 3.65 Å", "nearest_In_there_had_they_not_moved": "2.37 to 3.06 Å", "nearest_In_when_it_is_on_its_lattice_site": "4 at 2.57 to 2.71 Å"}, "size_correction_in_the_barrier_eV": 0.07, "by_the_learned_potential_alone": {"barrier_eV": 1.01, "energies_along_the_limiting_hop_without_size_correction_eV": [0.0, 0.15, 0.29, 0.46, 0.79, 0.94, 0.58, 0.26, 0.01], "limiting_hop_bows_by_Å": 0.6}}, "structure": {"cell": {"a": 6.6, "c": 17.729}, "sites": [["In", "12c", 0, 0, 0.1456], ["S", "18e", 0.2996, 0, 0.25]], "relaxed_in": "r²SCAN", "starting_structure": "a measured one from the Crystallography Open Database"}, "ground_state": {"method": "r²SCAN", "program": "dft", "energy_above_hull_meV_per_atom": 21, "magnetic_order": "none"}, "notes_on_the_results": {"notes": ["The supercell has 80 atoms and repeats every 13.2 Å, with the crystal's lattice held. The vacancy is made by removing S²⁻, against a uniform background charge, so no polaron goes with it. The lattice is r²SCAN's, and HSE06's own could give another barrier. The potential has no notion of charge, so its own energies may be those of another charge.", "For comparison, r²SCAN by the DFT code puts the limiting saddle 1.00 eV above the same form of the vacancy, with the same correction for the cell's size, where HSE06 has 1.03.", "On the vacancy and the saddle as r²SCAN had relaxed them, HSE06 found forces of 0.04 and 0.04 eV/Å (rms), for which the change from relaxing, under 0.02 eV, was only estimated.", "Of 4 candidate hops, the potential has a finished band for each. With no correction for the cell's size, it has the limiting hop's top at 0.94 eV. The lowest hops that this calculation left to the potential are one of 3.42 Å along ⟨1 −1 0⟩, with its top at 0.73 eV; one of 3.58 Å, at 1.52 eV; one of 4.02 Å in the ab plane, at 1.60 eV.", "In the supercell the potential has 0.94 eV for the saddle that limits its own easiest path, and on the same structures, with no atom moved, a second potential, PET-OMat, has 0.69 eV.", "The remaining notes are on the crystal's structure and ground state.", "The crystal lies 21 meV per atom above another structure of this formula, a measured one (COD 4000813) in space group I4_1/amd.", "At its size, the gap in r²SCAN is typically 20 to 40% too narrow, by our tests, and can be under half the real one."]}, "run_times": {"this_property": ["HSE06 single point, 3 runs: from 10 s (10 atoms, 3×3×3 k-mesh) to 1.9 min (79 atoms, 1 k-point, charged cell) on 16 vCPUs (AMD EPYC), summing to 3.5 min.", "r²SCAN single point, 5 runs: from 7 s (10 atoms, 3×3×3 k-mesh) to 50 s (79 atoms, 1 k-point, charged cell) on 4 vCPUs (AMD EPYC), summing to 3.0 min.", "The learned potential PET-MAD, relaxations and nudged elastic bands for a vacancy's hops, then single points of the smaller cell in PET-OMat (79 atoms, at least 4 paths, minima and saddles relaxed again with 319 atoms): 4.0 min on 16 vCPUs (AMD EPYC).", "The learned potential PET-MAD, finite-difference Hessian to precondition DFT's steps, 2 runs (79 atoms): 55 to 58 s each on 4 vCPUs (Intel Xeon).", "Together these used 2.3 vCPU-hours."]}}